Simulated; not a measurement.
{"series": "ZrCpCl3* → ZrCpCl2* + Cl* (Cp is cyclopentadienyl, C5H5), on the clean faces of conductors", "what_changes": "the face", "about": "These values are gathered from the members' own records, and the series may have further members that aren't given here. A pair of members is compared in the methods that have both. The methods disagree on it if two put it in opposite orders, each by more than any stated margin, and it's otherwise too close to tell if one is within that margin. Signs are counted likewise. A percentage is null where the mean size is within the margin. Agreement between methods doesn't show that they're right.", "quantities": [{"quantity": "the reaction's energy, in eV", "methods_and_checks": ["Plane-wave PAW DFT. rev-vdW-DF2 made the structures and vibrations, from starts that learned potentials proposed, and r²SCAN+rVV10, optB88-vdW and RPBE are single points on those structures. optB88-vdW is close kin to rev-vdW-DF2, so their agreement shows little, and RPBE has no dispersion, so it binds large fragments too weakly. A star marks what is adsorbed. Each fragment is alone in its cell on a clean face, where a film that grows is crowded and rough. Energies are electronic, with no zero-point energy unless they say so. Against 9 binding energies of H, O and small molecules on Ru, Rh and Ir, derived from measurements, the mean absolute error was 0.33 eV (29% of the mean size) in rev-vdW-DF2, 0.49 (43%) in r²SCAN+rVV10, 0.33 (29%) in optB88-vdW and 0.29 (25%) in RPBE. In rev-vdW-DF2, all of them were too strong. RPBE's error is mostly that of NH₃ and two alkanes, which it binds too weakly or not at all. In rev-vdW-DF2, 7 differences between them of over 0.2 eV (0.61 on average) were 25% off, and 100% had the right sign. So rev-vdW-DF2 missed our pass mark (0.2 eV and 25%, with differences under 50% off and 85% right in sign). Trends between faces are barely tested. No measured case had a halogen, a precursor or a large ligand, or was on Mo or a compound. In all 26 whole reactions that were checked against tabulated enthalpies (of metal halides, carbonyls and RuO₄), all four methods put the way from the gaseous precursor to the film too far uphill, by a mean 1.6 to 1.9 eV a molecule (47% to 57% of the mean size). Their spread doesn't show this error, and how it's shared among the steps is unknown."], "members": [{"member": "D0₂₃-ZrAl₃(110)", "rev-vdW-DF2": -0.51, "r²SCAN+rVV10": -0.52, "optB88-vdW": -0.47, "RPBE": -0.65}, {"member": "ZrSi₂(021)", "rev-vdW-DF2": -1.04, "r²SCAN+rVV10": -1.14, "optB88-vdW": -0.93, "RPBE": -0.81}], "agreement": {"margin": 0.05, "all methods but RPBE": {"on_each_member's_sign": {"agree": 2, "disagree": 0}, "on_each_pair's_order": {"agree": 1, "disagree": 0}}, "all methods": {"on_each_member's_sign": {"agree": 2, "disagree": 0}, "on_each_pair's_order": {"agree": 1, "disagree": 0}}, "r²SCAN+rVV10 against rev-vdW-DF2": {"on_each_member's_sign": {"agree": 2, "disagree": 0}, "on_each_pair's_order": {"agree": 1, "disagree": 0}, "mean_difference": -0.055, "mean_absolute_difference_as_percent_of_the_mean_size": 7.1, "mean_absolute_difference_in_changes_between_members_as_percent_of_their_mean_size": 17.0}, "optB88-vdW against rev-vdW-DF2": {"on_each_member's_sign": {"agree": 2, "disagree": 0}, "on_each_pair's_order": {"agree": 1, "disagree": 0}, "mean_difference": 0.075, "mean_absolute_difference_as_percent_of_the_mean_size": 9.7, "mean_absolute_difference_in_changes_between_members_as_percent_of_their_mean_size": 13.2}, "RPBE against rev-vdW-DF2": {"on_each_member's_sign": {"agree": 2, "disagree": 0}, "on_each_pair's_order": {"agree": 1, "disagree": 0}, "mean_difference": 0.045, "mean_absolute_difference_as_percent_of_the_mean_size": 23.9, "mean_absolute_difference_in_changes_between_members_as_percent_of_their_mean_size": 69.8}}}, {"quantity": "the barrier, as the rise from the reactants to the highest of them, the top and the products, in eV", "methods_and_checks": ["Plane-wave PAW DFT. rev-vdW-DF2 made the structures and vibrations, from starts that learned potentials proposed, and r²SCAN+rVV10, optB88-vdW and RPBE are single points on those structures. optB88-vdW is close kin to rev-vdW-DF2, so their agreement shows little, and RPBE has no dispersion, so it binds large fragments too weakly. A star marks what is adsorbed. Each fragment is alone in its cell on a clean face, where a film that grows is crowded and rough. Energies are electronic, with no zero-point energy unless they say so. Against 15 barriers of small molecules on Ru, Rh, Ir and NiAl, derived from measurements (three are those of functionals that match molecular beams, one of them RPBE), the mean absolute error was 0.41 eV (46% of the mean size) in rev-vdW-DF2, 0.50 (55%) in r²SCAN+rVV10, 0.35 (39%) in optB88-vdW and 0.16 (18%) in RPBE. On average rev-vdW-DF2 put the 7 from the gas 0.56 eV (77%) too low, the 5 splittings on the surface 0.29 eV (31%) too low and the 3 recombinations 0.28 eV (22%) too high. In rev-vdW-DF2, 29 differences between them of over 0.2 eV (0.87 on average) were 58% off, and 86% had the right sign. So rev-vdW-DF2 missed our pass mark (0.2 eV and 25%, with differences under 50% off and 85% right in sign). RPBE met it. Trends between faces are barely tested. No measured case had a halogen, a precursor or a large ligand, or was on Mo or a silicide. In all 26 whole reactions that were checked against tabulated enthalpies (of metal halides, carbonyls and RuO₄), all four methods put the way from the gaseous precursor to the film too far uphill, by a mean 1.6 to 1.9 eV a molecule (47% to 57% of the mean size). Their spread doesn't show this error, and how it's shared among the steps is unknown."], "members": [{"member": "D0₂₃-ZrAl₃(110)", "rev-vdW-DF2": 0.1, "r²SCAN+rVV10": 0.12, "optB88-vdW": 0.11, "RPBE": 0.07}, {"member": "ZrSi₂(021)", "rev-vdW-DF2": 0.13, "r²SCAN+rVV10": 0.12, "optB88-vdW": 0.16, "RPBE": 0.16}], "agreement": {"margin": 0.05, "all methods but RPBE": {"on_each_member's_sign": {"agree": 2, "disagree": 0}, "on_each_pair's_order": {"agree": 0, "disagree": 0, "too_close_to_tell": 1}}, "all methods": {"on_each_member's_sign": {"agree": 2, "disagree": 0}, "on_each_pair's_order": {"agree": 0, "disagree": 0, "too_close_to_tell": 1}}, "r²SCAN+rVV10 against rev-vdW-DF2": {"on_each_member's_sign": {"agree": 2, "disagree": 0}, "on_each_pair's_order": {"agree": 0, "disagree": 0, "too_close_to_tell": 1}, "mean_difference": 0.005, "mean_absolute_difference_as_percent_of_the_mean_size": 13.0, "mean_absolute_difference_in_changes_between_members_as_percent_of_their_mean_size": null}, "optB88-vdW against rev-vdW-DF2": {"on_each_member's_sign": {"agree": 2, "disagree": 0}, "on_each_pair's_order": {"agree": 0, "disagree": 0, "too_close_to_tell": 1}, "mean_difference": 0.02, "mean_absolute_difference_as_percent_of_the_mean_size": 17.4, "mean_absolute_difference_in_changes_between_members_as_percent_of_their_mean_size": null}, "RPBE against rev-vdW-DF2": {"on_each_member's_sign": {"agree": 2, "disagree": 0}, "on_each_pair's_order": {"agree": 0, "disagree": 0, "too_close_to_tell": 1}, "mean_difference": 0.0, "mean_absolute_difference_as_percent_of_the_mean_size": 26.1, "mean_absolute_difference_in_changes_between_members_as_percent_of_their_mean_size": null}}}]}